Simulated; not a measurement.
{"formula": "KGeVTe3", "space_group": "P2_1/m", "property": "effective masses", "method": {"name": "r²SCAN+rVV10 without spin–orbit coupling or phonons, as the bare bands' conductivity masses, averaged over each edge's carriers at 300 K", "program": "The DFT code and BoltzTraP2 26.3.1"}, "notes": ["A carrier's mass is the harmonic mean over directions.", "The distance to the next band is the least at one k-point, among the states within 0.1 eV of the edge.", "A density-of-states mass is that of one band with both spins which would hold as many carriers.", "Spin–orbit coupling on its heavy atoms can change the masses markedly.", "The moments are held in their order, which a real crystal may have lost at 300 K. Another order, even of nearly the same energy, can halve or double a heavy mass.", "Values are capped at 50 mₑ. A heavier mass is only rough, and the interpolation's noise can make it far too light.", "Coordinates of k are in the reciprocal axes of the conventional cell.", "The remaining notes are on the crystal's structure and ground state.", "r²SCAN+rVV10 can choose the wrong magnetic order, or give one to a crystal that really has none."], "caution": "Some of these results are doubtful; see the notes after them.", "structure": {"cell": {"a": 8.862, "b": 4.054, "c": 11.078, "beta": 113.97}, "sites": [["K", "2e", 0.0668, 0.25, 0.2782], ["Ge", "2e", 0.4303, 0.25, 0.5483], ["V", "2e", 0.5239, 0.25, 0.1328], ["Te", "2e", 0.2789, 0.25, 0.8942], ["Te", "2e", 0.6486, 0.25, 0.7958], ["Te", "2e", 0.7583, 0.25, 0.411]], "relaxed_in": "r²SCAN+rVV10", "starting_structure": "a calculated one from the Alexandria database"}, "values": {"electron_mass_mₑ": 6.1, "electron_masses_by_direction_mₑ": {"along b": 3.3, "along a": 5.6, "normal to the ab plane": "over 50"}, "electron_density_of_states_mass_mₑ": 6.0, "effective_density_of_conduction_states_at_300_K_per_cm3": 3.7e+20, "conduction_bottom_at": "near k = (0, 0.3, 0.44)", "distance_to_the_next_conduction_band_of_its_spin_eV": 0.0, "distance_to_the_conduction_bottom_of_the_other_spin_eV": 0.85, "hole_mass_mₑ": 0.82, "hole_masses_by_direction_mₑ": {"along b": 0.39, "at 4° from c": 1.2, "at 4° from the normal to the bc plane": 4.9}, "hole_density_of_states_mass_mₑ": 1.4, "effective_density_of_valence_states_at_300_K_per_cm3": 4.2e+19, "valence_top_at": "zone-boundary point k = (0.5, 0, 0)", "distance_to_the_next_valence_band_of_its_spin_eV": 0.3, "distance_to_the_valence_top_of_the_other_spin_eV": 0.02}, "ground_state": {"method": "r²SCAN+rVV10", "program": "dft", "energy_above_hull_meV_per_atom": 48, "magnetic_order": "ferromagnetic"}, "notes_on_the_results": {"notes": ["Electrons, whose edge lies at a point near k = (0, 0.3, 0.44): 3.28 mₑ along b, 5.63 along a and 140 normal to the ab plane, with a harmonic mean of 6.13. Their density-of-states mass, that of one band with both spins which would hold as many carriers as all their valleys do, is 5.98 mₑ. At the edge's own wavevector, the next band of its spin lies 0.24 eV higher. Among the states within 0.1 eV of the edge, that vertical distance falls to zero. The other spin's edge lies about 0.85 eV higher.", "HSE06 puts the conduction bottom at zone-boundary point k = (0.5, 0, −0.5), so the electrons' masses may differ from these.", "The gap of these bands, 0.19 eV, is well under HSE06's, 0.38, but HSE06 can overstate the gaps of such compounds, so either may be the nearer.", "The real crystal may be a metal, without these band edges.", "The remaining notes are on the crystal's structure and ground state.", "Calculated moments can open a gap as narrow as this crystal's in one that is really a metal, as r²SCAN's do in TaSe₂, though a real gap may also be wider."], "on_the_method": {"known_error": "We have no test on magnets or on bands as narrow as its electrons', whose masses depend strongly on the functional, and whose real carriers often hop as small polarons."}}, "run_times": {"this_property": ["r²SCAN+rVV10 single point with band energies, 7 runs (12 atoms, 120 k-points, spin-polarised): from 17 s (bands at 1 k-point) to 73 s (bands at 279 k-points) on 16 vCPUs (Intel Xeon), summing to 5.9 min.", "BoltzTraP2, band interpolation and Boltzmann transport (12 atoms, 6 bands, 816 irreducible k-points): 29 s on 4 vCPUs (AMD EPYC).", "Together these used 96 vCPU-minutes."]}}